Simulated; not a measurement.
{"formula": "Cs2AgBr2F2", "space_group": "Cmce", "property": "magnetic ground state among collinear orders", "method": {"name": "r²SCAN+rVV10", "program": "dft", "known_error": "On insulators without a U in our tests, it told rightly whether a magnet has a net moment or is an antiferromagnet in 124 of 135, missed measured ordered moments by 0.4 μB on average, and gave an order to 9 of 22 that really have none. Its competing phases and elements may have used any of our builds. Put on one zero, their energies agreed within 0.13 meV per atom in nine of ten, but about one magnetic run in fifty ended in another state."}, "notes": ["The moments are spins alone, and a site's is that within a sphere whose radius is about 0.4 of its atom's shortest bond.", "Without a U, the gap in r²SCAN+rVV10 of a compound with moments on an open d shell can be several times too narrow."], "caution": "Some of these results are doubtful; see the notes after them.", "structure": {"cell": {"a": 16.226, "b": 6.972, "c": 6.972}, "sites": [["Cs", "8d", 0.3839, 0, 0], ["Ag", "4a", 0, 0, 0], ["Br", "8d", 0.1604, 0, 0], ["F", "8f", 0, 0.2142, 0.214]], "relaxed_in": "r²SCAN+rVV10", "starting_structure": "a calculated one, made by putting other elements into a structure from the Materials Project or the Crystallography Open Database and relaxing it with the learned potential PET-OMat"}, "values": {"magnetic_order": "antiferromagnetic", "kind_of_order_is_decided_in_this_method": false, "net_moment_μB_per_formula_unit": 0.0, "site_moments_μB": {"Ag": [0.43, -0.43], "Br": [0.12, -0.12], "F": [0.12, -0.12]}, "list_of_orders": [{"order": "the ground state's order (spins opposed in none of the Ag–Ag pairs at 4.93 Å, none at 6.97 Å and all at 8.83 Å)", "energy_meV_per_magnetic_atom": -0.7}, {"order": "parallel spins", "energy_meV_per_magnetic_atom": 0}, {"order": "spins opposed in half of the Ag–Ag pairs at 4.93 Å, half at 6.97 Å and all at 8.83 Å", "energy_meV_per_magnetic_atom": 2.3}, {"order": "spins opposed in half of the Ag–Ag pairs at 4.93 Å, half at 6.97 Å and half at 8.83 Å", "energy_meV_per_magnetic_atom": 2.3}, {"order": "spins opposed in all of the Ag–Ag pairs at 4.93 Å, none at 6.97 Å and all at 8.83 Å", "energy_meV_per_magnetic_atom": 7.2}]}, "ground_state": {"method": "r²SCAN+rVV10", "program": "dft", "energy_above_hull_meV_per_atom": 24}, "notes_on_the_results": {"notes": ["By their coarse meshes of k-points, the list's energies can be several meV off.", "The magnetic order is undecided, since the lowest states are too close to rank with confidence. One of them has a net moment of 1.0 μB per formula unit, and the values are for another. Spins are parallel out to 6.97 Å, and opposed in all of the Ag–Ag pairs at 8.83 Å and in none at 9.86 Å. The spins form alternating (100) layers, 8.1 Å apart.", "This is the lowest state found from nine collinear starts. The list's distances and energies, per Ag, are from rougher runs with fewer k-points, on the structure relaxed from parallel spins. With the full k-points, and relaxed only where that promised a gain, this state lies 0.7 meV per Ag below parallel spins. Relaxing this order promised next to no gain, so its structure is the one to which the parallel start relaxed. The gap depends on the order: in r²SCAN+rVV10 and on the same k-points, another state, with a net moment of 1.0 μB per formula unit, has a gap that is 0.06 eV narrower. The list leaves out further states, from +2.5 up."]}}